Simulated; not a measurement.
{"material": "amorphous SiO₂/largely crystalline HfO₂ with an oxide layer of 50% Dy and 50% Sn", "family": "dipole layers between amorphous silica and largely crystalline hafnia", "design": {"dopant": "Sn", "codopant": "Dy", "share": 50}, "added_cations_1e14_per_cm2": {"Dy": 3.63, "Sn": 3.63}, "method": "Learned potentials made this structure. NEP89 quenched the two films, and PET-MAD relaxed them, and then, with every mass set to 25 u, melted the middle of the stack at 5000 K, held it at 3200 K for 4.5 ps, cooled it to 1400 K in 9 ps and then to 100 K, and relaxed it. r²SCAN in our DFT code at 500 eV (PAW, Γ point, dipole correction) then relaxed it for up to 12 steps, towards 0.12 eV/Å. Atoms tagged 0 stayed where the potentials put them, and those tagged 2 moved as one body. The undoped stacks' and crystalline oxides' values were calculated beforehand in our DFT code, with the same PAW files. A threshold shift is the vacuum step of a blank, which is the same stack with a layer of HfO₂, less this stack's. The learned potential is poor for open 4f shells, so it melted Y in place of Dy, and only the DFT relaxation tells the two apart. There Dy is trivalent, with its 4f electrons held in the core, so their levels are left out of the gap.", "check_against_measurements": "This method missed its check: for six elements, differences between mean shifts were 0.32 V off, where 0.25 was allowed and predicting no change gives 0.44. That supports a large change's direction, and not its size. The other quantities are unchecked. Measured with Dy alone, in other stacks: about −0.25 V from a 1 nm cap, of which an unknown share reached the interface (Van Elshocht et al., Journal of Vacuum Science and Technology B 27, 209, 2009). No measured shift was compared for Sn.", "limits": "There is no silicon channel, gate metal or fixed charge, and the layer was put at the interface by hand. The potentials have no explicit long-range electrostatics. PET-MAD's energies favour large dipoles more than r²SCAN's do, so it probably exaggerates differences between layers. The slab's free faces can set its gap. The melt's height is fixed by an assumed volume for each oxide, which the added thickness mostly repeats.", "note": "This is one small glass. Its step scatters from glass to glass by 0.6 to 1.2 V, depending on the layer, so only the mean of many is a prediction. A state's shares are as our DFT code divides it among the atoms, and another division would give other shares.", "caution": "Some of these results are doubtful; see the notes after them.", "zero_of_the_shifts": "The blank only adds HfO₂ to HfO₂, which should shift nothing, yet its vacuum step lies 0.26 ± 0.05 V from that of the stack with no layer, for an unknown cause. So the zero of these shifts is unsure by about that much, and those from the blank were mostly more negative than the measured ones. This layer's mean shift is negative from the blank and positive from the stack with no layer, so the calculation doesn't show which way it moves a threshold.", "threshold_shift_of_all_cells_V": {"mean": -0.231, "standard_error": 0.069, "cells": 121, "mean_from_the_stack_with_no_layer": 0.03}, "r2SCAN": {"vacuum_step_hafnia_less_silica_eV": -0.912, "slab_gap_eV": 3.762, "highest_filled_state_shares": {"O": 0.96, "Si": 0.0, "Hf": 0.04, "Sn": 0.0, "Dy": 0.0}, "lowest_empty_state_shares": {"O": 0.61, "Si": 0.03, "Hf": 0.07, "Sn": 0.24, "Dy": 0.05}, "threshold_shift_V": -0.471, "largest_force_left_eV_per_angstrom": 0.091, "dopants": {"Dy": {"effective_coordination_number": 5.35, "oxygen_bond_angstrom": 2.258, "share_of_its_oxygens_on_Si": 0.1, "share_of_its_oxygens_on_Hf": 0.75}, "Sn": {"effective_coordination_number": 4.92, "oxygen_bond_angstrom": 2.007, "share_of_its_oxygens_on_Si": 0.26, "share_of_its_oxygens_on_Hf": 0.53}}, "Si_O_Si_bridges": 44, "oxygens_on_one_Si": 8, "O_O_bonds": 0}, "structure_from_the_learned_potentials": {"cell_angstrom": [10.5, 10.5, 29.0], "elements": "O O O O O O O O Si O Si O O O Si O Si O O Si O Si O O Si Si Si O O O Si O O O Si O Si O O O Si O O O O O O O O Si Si Si Si O Si O O O O Si O O Si O Si O Si O O O Si Si Hf O O Hf Hf O O O O Hf O O O O O Hf O Hf O O O O Hf O O Hf O Hf O Hf O O O O O O Hf O O O O Hf Hf Hf O Hf O O Hf O O O Hf O Hf O O O Hf Hf O O Hf O Hf O O O Hf O Hf O O O O O O Sn O Dy Sn Sn Sn O O O O Dy O Dy O O Dy O", "tags": "0010101011011011001010000001111001010101011010001010001011110011101010112121222212122121111211212112121222112222121121221121221221221121111212111111111111111111111111", "positions_angstrom": [[5.346, 7.885, 5.322], [6.791, 5.822, 5.722], [6.804, 0.972, 10.328], [0.037, 2.566, 6.538], [6.329, 5.942, 11.846], [3.437, 4.273, 7.957], [8.864, 5.164, 12.165], [1.665, 0.792, 5.57], [3.787, 8.749, 11.122], [0.109, 1.407, 11.375], [1.586, 2.216, 6.332], [7.403, 4.956, 9.824], [9.395, 7.488, 10.052], [2.336, 8.826, 7.068], [7.349, 10.322, 9.276], [1.636, 3.219, 9.791], [7.77, 0.373, 6.17], [4.191, 5.452, 5.698], [7.103, 3.306, 11.704], [1.474, 7.513, 7.544], [6.535, 8.848, 9.412], [8.383, 5.905, 5.992], [7.542, 0.557, 7.766], [5.347, 9.317, 7.518], [9.937, 8.491, 5.782], [5.214, 8.133, 8.633], [2.143, 9.734, 5.707], [0.517, 5.818, 13.835], [6.321, 7.225, 13.985], [3.99, 8.067, 9.643], [8.981, 8.701, 11.04], [5.153, 6.782, 7.717], [8.458, 3.424, 7.857], [2.567, 2.069, 11.916], [2.932, 2.97, 8.772], [3.666, 10.354, 10.853], [5.375, 6.476, 6.12], [7.708, 8.24, 11.926], [8.534, 5.994, 7.617], [2.501, 8.173, 11.828], [9.028, 3.075, 6.359], [7.351, 1.189, 13.107], [10.006, 5.052, 9.413], [8.937, 9.77, 5.871], [0.687, 6.274, 11.4], [9.098, 7.178, 5.245], [3.725, 9.862, 5.266], [1.899, 6.135, 6.765], [8.75, 9.93, 9.999], [8.52, 4.809, 8.727], [6.364, 7.476, 12.41], [2.922, 4.879, 6.526], [5.168, 9.394, 5.89], [10.449, 7.977, 7.236], [6.634, 1.178, 14.615], [0.84, 8.941, 5.003], [5.122, 8.388, 11.954], [0.72, 3.827, 12.235], [10.142, 9.071, 12.118], [1.182, 2.595, 11.23], [6.382, 10.398, 5.456], [2.355, 1.893, 7.718], [0.131, 6.484, 9.894], [4.036, 2.256, 9.712], [6.648, 1.763, 11.748], [8.192, 1.866, 5.662], [3.835, 1.427, 11.12], [2.261, 3.598, 5.734], [1.4, 7.077, 9.092], [8.988, 4.465, 5.507], [10.455, 5.27, 12.422], [7.426, 4.844, 11.441], [4.019, 2.418, 23.572], [1.892, 9.7, 18.178], [2.73, 4.171, 23.942], [1.538, 7.852, 13.526], [1.353, 4.169, 22.472], [0.231, 9.42, 22.176], [8.011, 5.913, 21.982], [8.005, 9.414, 21.981], [4.234, 0.545, 16.684], [4.016, 9.418, 23.573], [4.983, 7.801, 16.663], [5.484, 5.918, 22.174], [5.17, 7.668, 23.993], [2.393, 1.809, 15.135], [2.757, 9.418, 21.99], [5.642, 4.235, 18.84], [1.681, 5.65, 18.088], [0.5, 3.99, 18.325], [0.378, 0.465, 16.542], [7.975, 7.666, 23.934], [6.956, 5.873, 18.375], [0.937, 8.126, 15.744], [1.352, 7.67, 22.474], [1.73, 7.622, 20.373], [2.724, 0.668, 23.944], [2.812, 9.394, 19.901], [9.422, 9.666, 18.117], [4.021, 5.918, 23.57], [6.922, 0.725, 20.264], [6.604, 4.169, 22.467], [1.595, 0.669, 20.382], [10.416, 7.67, 23.997], [5.172, 4.168, 23.995], [2.727, 7.671, 23.946], [10.308, 2.107, 14.136], [9.577, 2.179, 18.146], [9.264, 9.418, 23.565], [2.761, 5.922, 21.989], [0.234, 2.42, 22.176], [5.48, 9.42, 22.177], [1.597, 4.186, 20.257], [9.266, 2.419, 23.566], [9.584, 1.877, 15.989], [0.358, 0.577, 18.696], [5.167, 0.669, 23.997], [3.04, 2.399, 19.867], [7.974, 0.67, 23.93], [10.414, 0.669, 23.994], [9.76, 9.035, 16.212], [6.944, 4.162, 20.407], [7.977, 4.171, 23.943], [1.652, 2.321, 18.391], [6.597, 0.67, 22.465], [8.008, 2.427, 21.982], [8.232, 9.38, 19.801], [0.236, 5.921, 22.181], [10.418, 4.167, 23.996], [9.411, 0.622, 20.156], [1.351, 0.669, 22.472], [9.266, 5.917, 23.568], [9.399, 4.362, 19.486], [9.296, 7.646, 19.813], [6.6, 7.67, 22.464], [4.093, 7.899, 19.588], [2.816, 5.923, 19.813], [4.061, 0.619, 19.756], [1.554, 9.898, 13.815], [2.759, 2.416, 21.99], [8.293, 6.014, 19.948], [5.481, 2.42, 22.176], [8.238, 2.361, 19.834], [4.154, 4.138, 20.204], [7.663, 1.493, 15.836], [6.015, 10.19, 14.783], [6.882, 2.64, 18.374], [8.161, 7.9, 16.162], [9.286, 10.184, 14.662], [5.724, 7.503, 18.55], [4.335, 2.842, 18.02], [1.395, 3.648, 14.538], [4.013, 2.484, 16.019], [10.426, 0.334, 13.108], [6.439, 8.433, 15.47], [3.103, 7.406, 14.486], [4.351, 5.804, 18.269], [0.072, 3.714, 16.306], [5.074, 1.717, 12.072], [3.098, 6.387, 16.385], [3.245, 4.361, 15.64], [2.385, 10.179, 15.898], [6.797, 7.624, 20.351], [6.707, 9.275, 18.316], [5.683, 0.764, 18.306], [5.53, 2.365, 14.757]]}, "structure_after_r2SCAN": {"cell_angstrom": [10.5, 10.5, 29.0], "elements": "O O O O O O O O Si O Si O O O Si O Si O O Si O Si O O Si Si Si O O O Si O O O Si O Si O O O Si O O O O O O O O Si Si Si Si O Si O O O O Si O O Si O Si O Si O O O Si Si Hf O O Hf Hf O O O O Hf O O O O O Hf O Hf O O O O Hf O O Hf O Hf O Hf O O O O O O Hf O O O O Hf Hf Hf O Hf O O Hf O O O Hf O Hf O O O Hf Hf O O Hf O Hf O O O Hf O Hf O O O O O O Sn O Dy Sn Sn Sn O O O O Dy O Dy O O Dy O", "tags": "0010101011011011001010000001111001010101011010001010001011110011101010112121222212122121111211212112121222112222121121221121221221221121111212111111111111111111111111", "positions_angstrom": [[5.346, 7.885, 5.322], [6.791, 5.822, 5.722], [6.871, 0.974, 10.33], [0.037, 2.566, 6.538], [6.394, 5.969, 11.847], [3.437, 4.273, 7.957], [8.918, 5.136, 12.199], [1.665, 0.792, 5.57], [3.827, 8.722, 11.158], [0.174, 1.362, 11.411], [1.586, 2.216, 6.332], [7.434, 4.928, 9.853], [9.417, 7.448, 10.069], [2.336, 8.826, 7.068], [7.376, 10.312, 9.27], [1.651, 3.205, 9.811], [7.77, 0.373, 6.17], [4.191, 5.452, 5.698], [7.095, 3.311, 11.751], [1.474, 7.513, 7.544], [6.543, 8.85, 9.403], [8.383, 5.905, 5.992], [7.542, 0.557, 7.766], [5.347, 9.317, 7.518], [9.937, 8.491, 5.782], [5.214, 8.133, 8.633], [2.143, 9.734, 5.707], [0.634, 5.782, 13.833], [6.434, 7.224, 13.982], [4.017, 8.047, 9.671], [9.038, 8.703, 11.016], [5.153, 6.782, 7.717], [8.458, 3.424, 7.857], [2.619, 2.07, 11.938], [2.932, 2.97, 8.772], [3.651, 10.325, 10.882], [5.375, 6.476, 6.12], [7.764, 8.28, 11.919], [8.534, 5.994, 7.617], [2.589, 8.072, 11.892], [9.028, 3.075, 6.359], [7.452, 1.16, 13.081], [10.024, 5.034, 9.377], [8.937, 9.77, 5.871], [0.735, 6.197, 11.373], [9.098, 7.178, 5.245], [3.725, 9.862, 5.266], [1.899, 6.135, 6.765], [8.793, 9.902, 9.946], [8.52, 4.809, 8.727], [6.437, 7.502, 12.41], [2.922, 4.879, 6.526], [5.168, 9.394, 5.89], [10.449, 7.977, 7.236], [6.826, 1.155, 14.625], [0.84, 8.941, 5.003], [5.187, 8.415, 11.975], [0.755, 3.782, 12.264], [10.216, 9.07, 12.065], [1.221, 2.566, 11.249], [6.382, 10.398, 5.456], [2.355, 1.893, 7.718], [0.154, 6.45, 9.892], [4.036, 2.23, 9.707], [6.695, 1.748, 11.756], [8.192, 1.866, 5.662], [3.866, 1.401, 11.121], [2.261, 3.598, 5.734], [1.408, 7.078, 9.09], [8.988, 4.465, 5.507], [10.519, 5.236, 12.439], [7.469, 4.838, 11.473], [4.298, 2.3, 23.612], [2.109, 9.596, 18.196], [3.009, 4.053, 23.982], [1.675, 7.768, 13.629], [1.632, 4.052, 22.512], [0.51, 9.302, 22.216], [8.29, 5.795, 22.022], [8.284, 9.297, 22.021], [4.41, 0.441, 16.724], [4.294, 9.3, 23.613], [5.211, 7.67, 16.701], [5.763, 5.801, 22.215], [5.448, 7.55, 24.034], [2.573, 1.715, 15.173], [3.036, 9.3, 22.03], [5.898, 4.119, 18.895], [1.947, 5.551, 18.124], [0.766, 3.894, 18.366], [0.544, 0.378, 16.55], [8.254, 7.549, 23.974], [7.199, 5.759, 18.419], [1.02, 8.059, 15.731], [1.631, 7.553, 22.514], [1.996, 7.505, 20.406], [3.003, 0.55, 23.984], [3.046, 9.293, 19.927], [9.625, 9.578, 18.155], [4.3, 5.8, 23.61], [7.175, 0.61, 20.298], [6.883, 4.052, 22.507], [1.843, 0.555, 20.41], [10.695, 7.553, 24.038], [5.45, 4.051, 24.035], [3.006, 7.553, 23.986], [10.521, 2.014, 14.186], [9.821, 2.101, 18.188], [9.543, 9.3, 23.605], [3.04, 5.804, 22.029], [0.512, 2.302, 22.216], [5.759, 9.302, 22.217], [1.868, 4.066, 20.277], [9.545, 2.301, 23.606], [9.806, 1.859, 16.05], [0.588, 0.472, 18.722], [5.446, 0.551, 24.037], [3.287, 2.291, 19.899], [8.253, 0.553, 23.97], [10.693, 0.551, 24.034], [9.888, 8.978, 16.226], [7.219, 4.049, 20.445], [8.256, 4.053, 23.983], [1.898, 2.209, 18.412], [6.876, 0.552, 22.505], [8.286, 2.309, 22.022], [8.469, 9.275, 19.842], [0.515, 5.803, 22.221], [10.697, 4.05, 24.036], [9.67, 0.519, 20.201], [1.629, 0.552, 22.512], [9.544, 5.799, 23.608], [9.672, 4.275, 19.525], [9.543, 7.545, 19.864], [6.879, 7.552, 22.504], [4.344, 7.82, 19.601], [3.076, 5.826, 19.852], [4.307, 0.511, 19.768], [1.672, 9.829, 13.83], [3.038, 2.298, 22.03], [8.553, 5.907, 19.984], [5.76, 2.302, 22.217], [8.484, 2.244, 19.88], [4.432, 4.006, 20.263], [7.884, 1.541, 15.802], [6.248, 10.158, 14.855], [7.119, 2.515, 18.428], [8.309, 7.808, 16.196], [9.394, 10.086, 14.66], [5.978, 7.395, 18.581], [4.565, 2.756, 18.043], [1.598, 3.553, 14.509], [4.193, 2.373, 16.062], [10.542, 0.256, 13.128], [6.61, 8.377, 15.494], [3.252, 7.407, 14.61], [4.602, 5.699, 18.333], [0.345, 3.646, 16.327], [5.12, 1.66, 12.069], [3.367, 6.241, 16.442], [3.447, 4.257, 15.644], [2.549, 10.083, 15.919], [7.048, 7.512, 20.384], [6.927, 9.174, 18.354], [5.911, 0.656, 18.323], [5.682, 2.299, 14.77]]}, "notes_on_the_results": {"known_limit": "Where our DFT code holds a lanthanide's 4f shell in the core, it uses pslibrary's PAW files with an added f projector. That projector was set by agreement with VASP, so a repeat in VASP isn't wholly independent. "}, "run_times": ["melt and quench of 2 cells with the learned potential PET-MAD, 64 runs (166 atoms): 2,540 to 7,335 s each on 4 vCPUs (AMD EPYC, Intel Xeon).", "r²SCAN relaxation in our DFT code, 127 runs (166 atoms): 110 to 2,167 s each on 16 vCPUs (AMD EPYC, Intel Xeon).", "HSE06 single point in our DFT code, 3 runs (166 atoms): 571 to 743 s each on 16 vCPUs (AMD EPYC)."]}